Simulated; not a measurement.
{"formula": "Y2AlS", "space_group": "Cmcm", "property": "plasma frequency and Fermi velocity", "method": {"name": "r²SCAN", "program": "The DFT code and BoltzTraP2 26.3.1", "known_error": "In our tests on 28 metals, its plasma frequencies missed the measured ones by 13% in the median and were mostly too high, most of all in the magnets Fe and FeSn, at 1.7 and 2.6 times the measured."}, "notes": ["BoltzTraP2 interpolated the bands from 495 irreducible k-points. The sums over the Fermi surface are at 300 K, without spin–orbit coupling. The plasma frequency is Drude's, unscreened. All electrons are taken to have one mean free path λ, which isn't calculated. Correlations that make electrons heavier are left out."], "structure": {"cell": {"a": 4.033, "b": 22.274, "c": 4.114}, "sites": [["Y", "4c", 0, 0.0723, 0.25], ["Y", "4c", 0, 0.3161, 0.25], ["Al", "4c", 0, 0.4623, 0.25], ["S", "4c", 0, 0.194, 0.25]], "relaxed_in": "r²SCAN", "starting_structure": "a calculated one from the Alexandria database"}, "values": {"plasma_frequency_eV": 3.12, "rms_fermi_velocity_1e5_m_per_s": 4.07, "resistivity_times_mean_free_path_1e-16_ohm_m2": 22.2, "lowest_plasma_frequency_eV": 2.46, "highest_plasma_frequency_eV": 3.61, "resistivity_times_mean_free_path_along_best_axis_1e-16_ohm_m2": 17.5, "resistivity_times_mean_free_path_along_worst_axis_1e-16_ohm_m2": 35.9}, "ground_state": {"method": "r²SCAN", "program": "dft", "energy_above_hull_meV_per_atom": 2, "magnetic_order": "none"}, "notes_on_the_results": {"notes": ["The plasma frequency is 3.61 eV along c, 3.19 along a and 2.46 along b, with a root mean square of 3.12. On their own k-mesh, these sums have 0.52 states per eV and atom at the Fermi level.", "The resistivity times λ is 17.5 × 10⁻¹⁶ Ω m² along c, 19.9 along a and 35.9 along b, with a harmonic mean of 22.2."]}, "run_times": {"this_property": ["r²SCAN single point with band energies (8 atoms, 240 k-points, bands at 96 k-points): 24 s on 4 vCPUs (AMD EPYC).", "r²SCAN single point with band energies, 4 runs (8 atoms, 240 k-points): from 8 s (bands at 238 k-points) to 12 s (bands at 320 k-points) on 16 vCPUs (AMD EPYC), summing to 39 s.", "BoltzTraP2, band interpolation and Boltzmann transport, 3 runs (8 atoms): from 4 s (5 bands, 96 irreducible k-points) to 5 s (6 bands, 495 irreducible k-points) on 4 vCPUs (AMD EPYC), summing to 13 s.", "Together these used 13 vCPU-minutes."]}}